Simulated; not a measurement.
{"formula": "YAg2SnSe4", "space_group": "P2/m", "property": "relaxed structure and formation energy", "method": {"name": "r²SCAN", "program": "dft", "known_error": "On compounds other than oxides and halides in our tests, it missed measured formation enthalpies by 0.06 eV per atom and volumes by 1.6% on average. Its competing phases and elements may have used any of our builds. Put on one zero, their energies agreed within 0.13 meV per atom in nine of ten, but about one magnetic run in fifty ended in another state."}, "notes": ["A learned potential took the relaxation's first steps, and DFT finished it. No distortion of lower symmetry was looked for, except any that an order of spins or orbitals brings, so the crystal may be unstable against one.", "The values with spin–orbit coupling rest on a further run, with no atom moved. All the others leave it out.", "The hull is built from a list of measured and predicted phases of these elements, in the same method. Most of those were relaxed by a learned potential and then loosely by DFT, which in a few left the potential's cell as it was.", "In our tests the cohesive energies of 22 transition metals missed by 0.4 eV per atom on average, and a compound carries its elements' errors in proportion.", "The states at the Fermi level are averaged over about 0.1 eV.", "A label such as Ag1 counts that element's sites, in the structure's order.", "Our list of phases has no other structure of this formula, so none was compared."], "structure": {"cell": {"a": 6.904, "b": 4.091, "c": 7.141, "beta": 110.16}, "sites": [["Ag", "1a", 0, 0, 0], ["Ag", "1f", 0, 0.5, 0.5], ["Y", "1e", 0.5, 0.5, 0], ["Sn", "1g", 0.5, 0, 0.5], ["Se", "2m", 0.2529, 0, 0.7489], ["Se", "2n", 0.2465, 0.5, 0.248]], "relaxed_in": "r²SCAN", "before_relaxation": {"source": "a calculated one from the Alexandria database", "space_group": "P2/m", "cell": {"a": 6.919, "b": 4.124, "c": 7.188, "beta": 110.03}, "sites": [["Ag", "1a", 0, 0, 0], ["Ag", "1f", 0, 0.5, 0.5], ["Y", "1e", 0.5, 0.5, 0], ["Sn", "1g", 0.5, 0, 0.5], ["Se", "2m", 0.2519, 0, 0.7499], ["Se", "2n", 0.2447, 0.5, 0.2477]]}}, "values": {"formation_energy_eV_per_atom": -0.852, "energy_above_hull_meV_per_atom": 34, "cohesive_energy_eV_per_atom": 3.76, "band_gap_eV": 0.0, "states_at_fermi_level_per_eV_per_atom": 0.16, "unenhanced_sommerfeld_coefficient_mJ_per_K2_per_mol_of_atoms": 0.38, "density_g_per_cm3": 6.48, "volume_Å3_per_atom": 23.67, "magnetic_order": "none", "formation_energy_with_spin_orbit_eV_per_atom": -0.847, "band_gap_with_spin_orbit_eV": 0.0, "states_at_fermi_level_with_spin_orbit_per_eV_per_atom": 0.16, "dimensions_of_bonding": 3, "is_polar": false, "nearest_neighbours_Å": {"Ag–Se": 2.85, "Sn–Se": 2.86, "Y–Se": 2.86}, "neighbours": {"Ag1": "6 Se (4 at 2.85 and 2 at 2.90 Å) [AgSe₆ octahedron]", "Ag2": "6 Se at 2.87 Å [AgSe₆ octahedron]", "Y": "6 Se (4 at 2.86 and 2 at 2.89 Å) [YSe₆ octahedron]", "Sn": "6 Se (2 at 2.86 and 4 at 2.88 Å) [SnSe₆ octahedron]", "Se1": "1 Sn at 2.86 Å, 2 Y at 2.86 Å and 3 Ag (2 at 2.87 and 1 at 2.90 Å)", "Se2": "3 Ag (2 at 2.85 and 1 at 2.87 Å), 2 Sn at 2.88 Å and 1 Y at 2.89 Å"}, "lowest_mixture_of_other_formulas": [{"formula": "AgSnSe2", "space_group": "R-3m", "share_of_atoms": 0.5, "formation_energy_eV_per_atom": -0.337, "structure_is_from": "the Materials Project"}, {"formula": "YAgSe2", "space_group": "P-42_1m", "share_of_atoms": 0.5, "formation_energy_eV_per_atom": -1.434, "structure_is_by_analogy": true}], "energy_above_that_mixture_meV_per_atom": 34}, "notes_on_the_results": {"notes": ["Through its 6 Se, Ag1 shares edges with 6 Ag, 4 Y and 2 Sn, and corners with 6 Sn. Through its 6 Se, Ag2 shares edges with 6 Ag, 2 Y and 4 Sn, and corners with 6 Y. Through its 6 Se, Y shares edges with 6 Ag, 2 Y and 4 Sn, and corners with 6 Ag. Through its 6 Se, Sn shares edges with 6 Ag, 4 Y and 2 Sn, and corners with 6 Ag.", "The formation energy is relative to fcc Ag, hcp Y (ferromagnetic in r²SCAN, unlike the real metal; the moments lower that metal by about 40 meV per Y atom), grey Sn and trigonal Se.", "No lower state came from starting with parallel spins."]}, "run_times": {"relaxation_and_ground_state": ["The learned potential PET-MAD, first guess at the structure, which DFT may not use (8 atoms): 14 s on 4 vCPUs (AMD EPYC).", "r²SCAN single point, 4 runs (8 atoms): from 11 s (168 k-points, light settings) to 20 s (168 k-points, spin-polarised, light settings) on 4 vCPUs (AMD EPYC), summing to 65 s.", "r²SCAN single point (8 atoms, 432 k-points): 10 s on 16 vCPUs (AMD EPYC).", "r²SCAN relaxation (8 atoms, 224 k-points, 5 steps): 10 s on 16 vCPUs (AMD EPYC).", "r²SCAN single point with band energies (8 atoms, 240 k-points, bands at 298 k-points): 11 s on 16 vCPUs (AMD EPYC).", "r²SCAN single point with density of states (8 atoms, 96 k-points, 768-point k-mesh for the density of states): 9 s on 16 vCPUs (AMD EPYC).", "r²SCAN+SOC single point with density of states (8 atoms, 96 k-points, 768-point k-mesh for the density of states): 37 s on 16 vCPUs (AMD EPYC).", "Together these used 26 vCPU-minutes."]}}